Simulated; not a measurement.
{"formula": "ScAl7N8", "space_group": "Cm", "property": "a dopant's or impurity's charge states, levels and formation energy", "of": {"defect": "Nb on Al's site", "site": ["Al", "2a", 0.0914, 0, 0.6677]}, "series": ["Guests on Al's site in ScAl7N8 (Cm)", "Nb on Al's site in different crystals"], "results": {"r²SCAN": {"method": {"name": "r²SCAN supercell at one k-point, searched from several starting structures in PBEsol, corrected for its size, and set against HSE06's band edges, with the energies of the states that are stable or nearly so from a larger supercell of 128 atoms", "program": "VASP 6.6.1 for the supercells and the alignment of the band edges, and our DFT code for the host's permittivities, gap in HSE06 and competing phases, with our own scripts for the search, the relaxations and the size correction", "known_error": "As it's run here, against 33 measured levels of 4d and 5d metals on a site (21 in Si or Ge), this method was 0.18 eV off on average, or 14% of the gap (35% at worst), and mostly too high, where guessing mid-gap is 26% off. Any that it didn't find in the gap (5) count as at its edge. That passed our mark. The tests of the method as it's run here weren't blind: the calculation, and our rules for which values count, were refined after results on those cases had been seen, though nothing was fitted to them. Formation energies were checked only for 8 interstitial 3d metals in Si, and were 0.43 eV (16%) from measured ones on average, and mostly too low.", "formation_energies": "They are VASP's, all lowered by 0.05 eV, which is our DFT code's difference from it on single points at a charge of +2, each with its own elements. That is because VASP's PAW files here are lighter."}, "values": {"host_band_gap_in_HSE06_eV": 5.35, "stable_charges": [2, 1, 0, -1, -2], "transition_levels": [{"charges": "+2/+1", "above_valence_band_eV": 2.95, "below_conduction_band_eV": 2.39}, {"charges": "+1/0", "above_valence_band_eV": 3.54, "below_conduction_band_eV": 1.8}, {"charges": "0/-1", "above_valence_band_eV": 4.8, "below_conduction_band_eV": 0.54}, {"charges": "-1/-2", "above_valence_band_eV": 5.34, "below_conduction_band_eV": 0.0}], "formation_energy_with_fermi_level_at_valence_band_top_eV": {"+2": -3.1, "+1": -0.14, "0": 3.4, "-1": 8.21, "-2": 13.55, "-3": 19.52}, "formation_energy_with_fermi_level_in_mid_gap_eV": 2.25, "growth_for_these_energies": {"favours_the_defect": "most", "chemical_potentials_from_elements_at_0_K_eV": {"Nb": -0.39, "Al": -0.51}, "in_equilibrium_with": ["the phases into which the crystal would decompose, in its place", "solid AlN from the Materials Project", "solid ScNbN₂ (structure by analogy)", "solid ScN from the Materials Project"]}, "unpaired_electrons": {"+2": 0, "+1": 1, "0": 2, "-1": 1, "-2": 0}, "capture_of_a_carrier": {"charge_before": 1, "captures": "hole", "zero_phonon_line_eV": 2.95, "relaxation_energy_eV": 0.76, "mean_phonon_energy_meV": 88, "huang_rhys_factor": 8.7, "classical_barrier_to_nonradiative_capture_eV": 1.58, "emission_peak_if_radiative_eV": 2.19, "emission_width_at_300_K_eV": 0.63}}, "bader_charges": {"method": "Bader's partition of r²SCAN's density in our DFT code, on VASP's structures and spins, in units of e. They are usually much smaller than formal charges.", "by_the_cell's_charge": {"+2": {"guest": 2.41, "atom_that_it_replaces": 2.49, "nearest_neighbours": [{"element": "N", "count": 4, "mean_charge": -2.08, "in_the_perfect_crystal": -2.46}]}, "+1": {"guest": 2.08, "atom_that_it_replaces": 2.49, "nearest_neighbours": [{"element": "N", "count": 4, "mean_charge": -2.18, "in_the_perfect_crystal": -2.46}]}, "0": {"guest": 1.74, "atom_that_it_replaces": 2.49, "nearest_neighbours": [{"element": "N", "count": 4, "mean_charge": -2.25, "in_the_perfect_crystal": -2.46}]}, "−1": {"guest": 1.41, "atom_that_it_replaces": 2.49, "nearest_neighbours": [{"element": "N", "count": 4, "mean_charge": -2.3, "in_the_perfect_crystal": -2.46}]}, "−2": {"guest": 1.03, "atom_that_it_replaces": 2.49, "nearest_neighbours": [{"element": "N", "count": 4, "mean_charge": -2.34, "in_the_perfect_crystal": -2.46}]}}}, "second_code": {"method": "Our DFT code repeated the stable states in r²SCAN as single points on VASP's structures and spins, with its own PAW files and its own energies of the elements. It then searched each for a lower electronic state, with the spin free and the atoms held. The structures, the band edges, any change in a larger supercell and any hydrogen-like estimate are taken from the first calculation, so those aren't checked.", "levels_above_valence_band": {"(+2/+1)": {"VASP_eV": 2.95, "dft_eV": 2.97, "difference_as_percent_of_the_gap": 0.3}, "(+1/0)": {"VASP_eV": 3.54, "dft_eV": 3.54, "difference_as_percent_of_the_gap": 0.0}, "(0/−1)": {"VASP_eV": 4.8, "dft_eV": 4.8, "difference_as_percent_of_the_gap": 0.0}, "(−1/−2)": {"VASP_eV": 5.34, "dft_eV": 5.34, "difference_as_percent_of_the_gap": -0.1}}, "formation_energy_from_the_elements_in_mid_gap": {"VASP_eV": 2.42, "dft_eV": 2.38, "difference_as_percent": -1.9}, "search_by_charge": {"+2": "It found no state more than 0.05 eV lower.", "+1": "It found no state more than 0.05 eV lower.", "0": "It found no state more than 0.05 eV lower.", "−1": "It found no state more than 0.05 eV lower.", "−2": "It found no state more than 0.05 eV lower."}}, "g0w0": {"method": "Our DFT code ran G₀W₀ from r²SCAN, without spin–orbit coupling, on the host's own cell, with a k-mesh of 3×3×3, and on the defect's closed shells, with the supercell's 64 sites and one k-point. A closed shell's quasiparticle gives the level with the atoms held, and our own code corrects that for the cell's size, taking its charge as a point. VASP's energy of the relaxation that follows is added where an electron leaves, and subtracted where one arrives. A level that takes several electrons at once is the mean of its steps. These levels weren't converged in the cell's size or checked against measurements, and a d or f level can depend strongly on the functional from which G₀W₀ starts.", "host's_gap_eV": 5.98, "levels": {"(+2/+1)": {"r²SCAN's_level_as_percent_of_HSE06's_gap": 55, "G₀W₀'s_level_above_its_valence_band_eV": 3.09, "as_percent_of_its_gap": 52, "steps": [{"from_charge": 2, "to_charge": 1, "G₀W₀'s_level_with_the_atoms_held_eV": 3.83, "r²SCAN's_relaxation_energy_eV": 0.73, "change_in_a_larger_supercell_eV": -0.01}]}, "(−1/−2)": {"r²SCAN's_level_as_percent_of_HSE06's_gap": 100, "G₀W₀'s_level_above_its_valence_band_eV": 5.7, "as_percent_of_its_gap": 95, "steps": [{"from_charge": -2, "to_charge": -1, "r²SCAN's_relaxation_energy_eV": 0.65, "change_in_a_larger_supercell_eV": -0.02}]}}}}, "HSE06": {"method": {"name": "HSE06 supercell at one k-point, with the atoms relaxed from where r²SCAN left them after a search in PBEsol, and corrected for its size, with r²SCAN's changes of energy in a larger supercell of 128 atoms", "program": "Our DFT code, after the semilocal runs in VASP 6.6.1, with our own scripts for the search, the relaxations and the size correction", "known_error": "As it's run here, against 33 measured levels of 4d and 5d metals on a site (21 in Si or Ge), this method was 0.12 eV off on average, or 10% of the gap (32% at worst), and mostly too high, where guessing mid-gap is 26% off. Any that it didn't find in the gap (6) count as at its edge. That passed our mark. The tests of the method as it's run here weren't blind: the calculation, and our rules for which values count, were refined after results on those cases had been seen, though nothing was fitted to them."}, "values": {"host_band_gap_eV": 5.35, "stable_charges": [2, 1, 0, -1, -2], "transition_levels": [{"charges": "+2/+1", "above_valence_band_eV": 2.83, "below_conduction_band_eV": 2.52}, {"charges": "+1/0", "above_valence_band_eV": 3.5, "below_conduction_band_eV": 1.85}, {"charges": "0/-1", "above_valence_band_eV": 4.74, "below_conduction_band_eV": 0.61}, {"charges": "-1/-2", "above_valence_band_eV": 5.3, "below_conduction_band_eV": 0.05}], "capture_of_a_carrier": {"charge_before": 1, "captures": "hole", "zero_phonon_line_eV": 2.83, "relaxation_energy_eV": 0.77, "mean_phonon_energy_meV": 90, "huang_rhys_factor": 8.6, "classical_barrier_to_nonradiative_capture_eV": 1.39, "emission_peak_if_radiative_eV": 2.06, "emission_width_at_300_K_eV": 0.64}}}, "DD-RSH-CAM": {"method": {"name": "DD-RSH-CAM supercell at one k-point, with the atoms relaxed from where r²SCAN left them after a search in PBEsol, and corrected for its size, with r²SCAN's changes of energy in a larger supercell of 128 atoms", "program": "Our DFT code, after the semilocal runs in VASP 6.6.1, with our own scripts for the search, the relaxations and the size correction", "known_error": "As it's run here, against 31 measured levels of 4d and 5d metals on a site (21 in Si or Ge), this method was 0.17 eV off on average, or 13% of the gap (32% at worst), and mostly too high, where guessing mid-gap is 25% off. Any that it didn't find in the gap (6) count as at its edge. That passed our mark. It gave no value for 2 more. The tests of the method as it's run here weren't blind: the calculation, and our rules for which values count, were refined after results on those cases had been seen, though nothing was fitted to them."}, "values": {"host_band_gap_eV": 6.0, "stable_charges": [2, 1, 0, -1, -2], "transition_levels": [{"charges": "+2/+1", "above_valence_band_eV": 3.27, "below_conduction_band_eV": 2.73}, {"charges": "+1/0", "above_valence_band_eV": 3.98, "below_conduction_band_eV": 2.03}, {"charges": "0/-1", "above_valence_band_eV": 5.4, "below_conduction_band_eV": 0.61}, {"charges": "-1/-2", "above_valence_band_eV": 5.92, "below_conduction_band_eV": 0.08}], "capture_of_a_carrier": {"charge_before": 1, "captures": "hole", "zero_phonon_line_eV": 3.27, "relaxation_energy_eV": 0.81, "mean_phonon_energy_meV": 91, "huang_rhys_factor": 8.9, "classical_barrier_to_nonradiative_capture_eV": 1.88, "emission_peak_if_radiative_eV": 2.46, "emission_width_at_300_K_eV": 0.66}}}}, "formation_energy_from_the_elements_in_mid_gap": {"about": "The guest comes from its element at 0 K, and any atom that it replaces returns to its own, so no compound limits their chemical potentials. The Fermi level is in the middle of HSE06's gap, and each method has its own lowest charge there. The elements have r²SCAN's structures and magnetic orders in each method, but for weak moments and moves worth under 0.05 eV, and any change that r²SCAN found in a larger supercell is added in each. Unless it's noted otherwise, the r²SCAN and rev-vdW-DF2 values are VASP's, shifted by our DFT code's difference from it on single points in r²SCAN. The HSE06 value comes from the same code and supercells as its levels, with no dispersion forces. The rev-vdW-DF2 value comes from single points in VASP on r²SCAN's structures and spins, at each charge within 0.5 eV of the lowest in r²SCAN. HSE06's and rev-vdW-DF2's formation energies haven't been checked against measurements. HSE06's value rests on elemental Nb, and a hybrid is poorly suited to a metal with partly filled d bands.", "r²SCAN": {"program": "VASP, shifted towards our DFT code", "charge": 2, "energy_eV": 2.38}, "HSE06": {"program": "our DFT code", "charge": 2, "energy_eV": 2.4, "by_charge_with_fermi_level_at_valence_band_top_eV": {"+2": -2.95, "+1": -0.12, "0": 3.38, "−1": 8.11, "−2": 13.41}}, "rev-vdW-DF2": {"program": "VASP, shifted towards our DFT code", "charge": 2, "energy_eV": 2.6}, "agreement": {"on_the_sign": "they agree", "spread_eV": 0.22, "spread_as_percent_of_the_mean_size": 9}}, "explaining_quantities": {"about": "These are for the first supercell, and the charges that came out stable, except those whose energy is only an estimate. Each functional relaxes from the last one's structure, and stops once it's predicted to gain under 8 meV more (16 in r²SCAN, after its first step), so distances may be a few hundredths of an Å off its own minimum, or still the last one's. One k-point can split bonds that should be equal, by as much as 6% for a soft centre in a narrow gap, and so a splitting of that size doesn't show a real distortion. A guest's move off its site may be false too. Orbitals are Kohn–Sham ones at the supercell's one k-point, which misses the band edges, and count from that functional's own valence-band top with no correction for the cell's charge, so they aren't transition levels. The nearest atoms needn't all be bonded.", "host_band_edges_on_r²SCAN's_structure_with_the_mean_potentials_aligned": {"r²SCAN": {"valence_band_top_eV": 0.0, "conduction_band_bottom_eV": 4.67}, "HSE06": {"valence_band_top_eV": -0.62, "conduction_band_bottom_eV": 4.72}}, "host_static_permittivity_in_r²SCAN_principal_values": [8.4, 8.5, 10.1], "r²SCAN": {"moments_and_shares": "within VASP's atomic spheres", "nearest_atoms_of_the_replaced_atom_Å": {"N": [1.89, 1.92, 1.92, 1.92]}, "by_charge": {"+2": {"no_atom_moved_in_this_functional": true, "nearest_atoms_Å": {"N": [1.93, 1.95, 1.95, 1.96]}, "guest_off_its_site_Å": 0.05, "largest_move_of_a_host_atom_Å": 0.08, "the_cell's_moment_μB": 0, "highest_filled_orbital": {"eV": -0.15, "percent_on_the_guest": 0}, "lowest_empty_orbital": {"eV": 3.21, "percent_on_the_guest": 76}}, "+1": {"nearest_atoms_Å": {"N": [1.98, 2.04, 2.04, 2.08]}, "guest_off_its_site_Å": 0.09, "largest_move_of_a_host_atom_Å": 0.15, "the_cell's_moment_μB": 1, "moment_on_the_guest_μB": 0.71, "highest_filled_orbital": {"eV": 2.73, "percent_on_the_guest": 77}, "lowest_empty_orbital": {"eV": 3.35, "percent_on_the_guest": 70}}, "0": {"nearest_atoms_Å": {"N": [2.07, 2.07, 2.07, 2.24]}, "guest_off_its_site_Å": 0.3, "largest_move_of_a_host_atom_Å": 0.24, "the_cell's_moment_μB": 2, "moment_on_the_guest_μB": 1.24, "highest_filled_orbital": {"eV": 2.75, "percent_on_the_guest": 76}, "lowest_empty_orbital": {"eV": 4.25, "percent_on_the_guest": 54}}, "-1": {"nearest_atoms_Å": {"N": [2.08, 2.08, 2.13, 2.38]}, "guest_off_its_site_Å": 0.44, "largest_move_of_a_host_atom_Å": 0.28, "the_cell's_moment_μB": 1, "moment_on_the_guest_μB": 0.57, "highest_filled_orbital": {"eV": 3.69, "percent_on_the_guest": 63}, "lowest_empty_orbital": {"eV": 4.51, "percent_on_the_guest": 61}}, "-2": {"nearest_atoms_Å": {"N": [2.1, 2.14, 2.14, 2.49]}, "guest_off_its_site_Å": 0.54, "largest_move_of_a_host_atom_Å": 0.33, "the_cell's_moment_μB": 0, "highest_filled_orbital": {"eV": 3.77, "percent_on_the_guest": 61}, "lowest_empty_orbital": {"eV": 5.04, "percent_on_the_guest": 47}}}}, "HSE06": {"moments_and_shares": "Hirshfeld's and Voronoi's, in our DFT code", "nearest_atoms_of_the_replaced_atom_Å": {"N": [1.9, 1.92, 1.92, 1.92]}, "by_charge": {"+2": {"nearest_atoms_Å": {"N": [1.91, 1.94, 1.94, 1.95]}, "guest_off_its_site_Å": 0.05, "largest_move_of_a_host_atom_Å": 0.1, "the_cell's_moment_μB": 0, "highest_filled_orbital": {"eV": -0.2, "percent_on_the_guest": 0}, "lowest_empty_orbital": {"eV": 4.24, "percent_on_the_guest": 55}}, "+1": {"nearest_atoms_Å": {"N": [1.96, 2.02, 2.02, 2.07]}, "guest_off_its_site_Å": 0.09, "largest_move_of_a_host_atom_Å": 0.13, "the_cell's_moment_μB": 1, "moment_on_the_guest_μB": 0.72, "highest_filled_orbital": {"eV": 2.72, "percent_on_the_guest": 59}, "lowest_empty_orbital": {"eV": 4.44, "percent_on_the_guest": 50}}, "0": {"nearest_atoms_Å": {"N": [2.06, 2.06, 2.06, 2.22]}, "guest_off_its_site_Å": 0.28, "largest_move_of_a_host_atom_Å": 0.22, "the_cell's_moment_μB": 2, "moment_on_the_guest_μB": 1.34, "highest_filled_orbital": {"eV": 2.92, "percent_on_the_guest": 53}, "lowest_empty_orbital": {"eV": 5.26, "percent_on_the_guest": 35}}, "-1": {"nearest_atoms_Å": {"N": [2.06, 2.06, 2.12, 2.39]}, "guest_off_its_site_Å": 0.46, "largest_move_of_a_host_atom_Å": 0.27, "the_cell's_moment_μB": 1, "moment_on_the_guest_μB": 0.62, "highest_filled_orbital": {"eV": 3.8, "percent_on_the_guest": 50}, "lowest_empty_orbital": {"eV": 5.38, "percent_on_the_guest": 36}}, "-2": {"nearest_atoms_Å": {"N": [2.09, 2.13, 2.13, 2.5]}, "guest_off_its_site_Å": 0.56, "largest_move_of_a_host_atom_Å": 0.31, "the_cell's_moment_μB": 0, "highest_filled_orbital": {"eV": 4.03, "percent_on_the_guest": 46}, "lowest_empty_orbital": {"eV": 5.91, "percent_on_the_guest": 20}}}}, "DD-RSH-CAM": {"moments_and_shares": "Hirshfeld's and Voronoi's, in our DFT code", "nearest_atoms_of_the_replaced_atom_Å": {"N": [1.9, 1.92, 1.92, 1.92]}, "by_charge": {"+2": {"nearest_atoms_Å": {"N": [1.92, 1.94, 1.94, 1.95]}, "guest_off_its_site_Å": 0.04, "largest_move_of_a_host_atom_Å": 0.09, "the_cell's_moment_μB": 0, "highest_filled_orbital": {"eV": -0.23, "percent_on_the_guest": 0}, "lowest_empty_orbital": {"eV": 5.17, "percent_on_the_guest": 55}}, "+1": {"nearest_atoms_Å": {"N": [1.96, 2.02, 2.02, 2.06]}, "guest_off_its_site_Å": 0.08, "largest_move_of_a_host_atom_Å": 0.13, "the_cell's_moment_μB": 1, "moment_on_the_guest_μB": 0.74, "highest_filled_orbital": {"eV": 2.62, "percent_on_the_guest": 59}, "lowest_empty_orbital": {"eV": 5.39, "percent_on_the_guest": 50}}, "0": {"nearest_atoms_Å": {"N": [2.07, 2.07, 2.07, 2.21]}, "guest_off_its_site_Å": 0.24, "largest_move_of_a_host_atom_Å": 0.23, "the_cell's_moment_μB": 2, "moment_on_the_guest_μB": 1.4, "highest_filled_orbital": {"eV": 2.92, "percent_on_the_guest": 56}, "lowest_empty_orbital": {"eV": 6.32, "percent_on_the_guest": 32}}, "-1": {"nearest_atoms_Å": {"N": [2.07, 2.07, 2.13, 2.39]}, "guest_off_its_site_Å": 0.45, "largest_move_of_a_host_atom_Å": 0.27, "the_cell's_moment_μB": 1, "moment_on_the_guest_μB": 0.66, "highest_filled_orbital": {"eV": 3.98, "percent_on_the_guest": 51}, "lowest_empty_orbital": {"eV": 6.39, "percent_on_the_guest": 34}}, "-2": {"nearest_atoms_Å": {"N": [2.1, 2.13, 2.13, 2.52]}, "guest_off_its_site_Å": 0.56, "largest_move_of_a_host_atom_Å": 0.32, "the_cell's_moment_μB": 0, "highest_filled_orbital": {"eV": 4.22, "percent_on_the_guest": 48}, "lowest_empty_orbital": {"eV": 6.78, "percent_on_the_guest": 14}}}}}, "structure": {"host": {"relaxed_in": "r²SCAN", "relaxed_by": "our DFT code", "cell": {"a": 10.037, "b": 6.322, "c": 7.426, "beta": 132.42}, "sites": [["Sc", "2a", 0, 0, 0], ["Al", "2a", 0.0914, 0, 0.6677], ["Al", "2a", 0.5068, 0, 0.0055], ["Al", "2a", 0.5827, 0, 0.6645], ["Al", "4b", 0.2545, 0.253, 0.5017], ["Al", "4b", 0.3413, 0.2476, 0.1728], ["N", "2a", 0.2063, 0, 1.0004], ["N", "2a", 0.2828, 0, 0.6684], ["N", "2a", 0.7005, 0, 0.0034], ["N", "2a", 0.7621, 0, 0.6476], ["N", "4b", 0.0329, 0.2643, 0.1804], ["N", "4b", 0.4455, 0.2523, 0.5034]], "starting_structure": "an ordered model of a disordered alloy, made by putting other elements into a structure from the Materials Project or the Crystallography Open Database and relaxing it with the learned potential PET-OMat"}, "defect_in_r²SCAN": {"supercell_vectors_Å": [[-5.012, 6.322, 5.48], [5.012, 6.322, -5.48], [-5.026, 6.322, -5.484]], "the_16_nearest_atoms_from_the_guest_by_charge_Å": {"+2": [["N", -0.47, 0.0, 1.87], ["N", -0.61, 1.61, -0.92], ["N", -0.61, -1.62, -0.91], ["N", 1.96, 0.0, 0.02], ["N", -3.11, 0.0, -0.1], ["Al", -2.57, -1.59, -0.91], ["Al", -2.57, 1.59, -0.91], ["Al", 2.55, 1.65, -0.93], ["Al", 2.55, -1.65, -0.92], ["Al", 0.03, -1.61, -2.77], ["Al", 0.03, 1.61, -2.77], ["Sc", -2.61, 0.0, 1.88], ["Al", 2.57, 0.0, 1.92], ["Al", -0.02, 3.23, 0.02], ["Al", -0.02, -3.23, 0.02], ["Al", 0.03, 1.62, 2.83]], "+1": [["N", -0.43, 0.0, 1.93], ["N", -0.6, -1.67, -1.01], ["N", -0.6, 1.67, -1.01], ["N", 2.08, 0.0, 0.02], ["N", -3.04, 0.0, -0.13], ["Al", -2.51, -1.6, -0.95], ["Al", -2.51, 1.6, -0.95], ["Sc", -2.55, 0.0, 1.86], ["Al", 2.59, 1.62, -0.93], ["Al", 2.59, -1.62, -0.93], ["Al", 0.02, -3.21, -0.04], ["Al", 0.02, 3.21, -0.04], ["Al", 2.61, 0.0, 1.88], ["Al", 0.07, -1.62, -2.79], ["Al", 0.07, 1.62, -2.79], ["Al", 0.08, 1.61, 2.81]], "0": [["N", -0.21, 0.0, 2.06], ["N", -0.41, -1.75, -1.03], ["N", -0.41, 1.75, -1.03], ["N", 2.24, 0.0, 0.03], ["N", -2.83, 0.0, -0.16], ["Sc", -2.28, 0.0, 1.85], ["Al", -2.3, -1.62, -0.95], ["Al", -2.3, 1.62, -0.95], ["Al", 0.23, -3.22, -0.03], ["Al", 0.23, 3.22, -0.03], ["Al", 0.28, -1.64, -2.77], ["Al", 0.28, 1.64, -2.77], ["Al", 0.3, 1.6, 2.84], ["Al", 0.3, -1.6, 2.84], ["Al", 2.76, 1.59, -0.9], ["Al", 2.76, -1.59, -0.9]], "-1": [["N", -0.29, -1.79, -1.0], ["N", -0.29, 1.79, -1.0], ["N", -0.03, 0.0, 2.13], ["N", 2.38, 0.0, 0.07], ["N", -2.73, 0.0, -0.16], ["Sc", -2.09, 0.0, 1.85], ["Al", -2.16, -1.62, -0.91], ["Al", -2.16, 1.62, -0.91], ["Al", 0.42, -1.64, -2.72], ["Al", 0.42, 1.64, -2.72], ["Al", 0.38, -3.21, 0.01], ["Al", 0.38, 3.21, 0.01], ["Al", 0.44, 1.58, 2.87], ["Al", 0.44, -1.58, 2.87], ["Al", 2.88, 1.57, -0.86], ["Al", 2.88, -1.57, -0.86]], "-2": [["N", 0.04, 0.0, 2.1], ["N", -0.17, 1.83, -1.1], ["N", -0.17, -1.83, -1.1], ["N", 2.49, 0.0, 0.0], ["Sc", -2.04, 0.0, 1.77], ["N", -2.69, 0.0, -0.24], ["Al", -2.02, 1.6, -0.93], ["Al", -2.02, -1.6, -0.93], ["Al", 0.48, -3.2, -0.06], ["Al", 0.48, 3.2, -0.06], ["Al", 0.54, 1.58, 2.81], ["Al", 0.54, -1.58, 2.81], ["Al", 0.54, -1.65, -2.79], ["Al", 0.54, 1.64, -2.79], ["Al", 2.97, 1.57, -0.92], ["Al", 2.97, -1.58, -0.92]]}}}, "notes": {"on all the methods": ["Charges from +2 to −4 were calculated, in a supercell of 64 atoms whose images lie 9.8 Å apart. There, at one mean-value k-point, away from Γ, VASP relaxed 168 defect structures with PBEsol, and then, with r²SCAN, the best at each charge that the defect held. A relaxation stops, often at its first step in the second functional, once it is predicted to gain under 4 meV more in the first or 8 meV in the second (16 after its first step), and that gain is counted. One that runs out of steps may have up to 50 meV left. The size correction (after Kumagai and Oba) uses a static permittivity of 8.4 to 10.1 by axis. Of the structures in PBEsol, 28 began from random distortions on the reported site, at charges of +2, +1, 0, −1 and −2. Where PBEsol left other forms near the best there, the lowest few were relaxed in r²SCAN too. Last, six in PBEsol began from the best structure of a nearby charge. That stage found no clearly lower state that is counted. Each of three sites of Al had its own search through the charges. The numbers here are for the site Al1, on which the defect costs least in r²SCAN, to within 0.05 eV, at a charge of 0. Of the five sites that Al has, only three were calculated.", "The levels on the other sites are only for information, and are from r²SCAN's energies in the first supercell, counted from HSE06's valence-band top.", "Only the nearest neighbours are listed, so longer bonds may be left out.", "An element's sites are numbered in the order in which the structure lists them.", "Every value leaves out spin–orbit coupling, which in r²SCAN hardly changes the host's gap.", "The host was relaxed with its symmetry kept. On a coarser k-mesh that both codes took, VASP's gap with the supercell's PAW files differs from our DFT code's in HSE06 by −0.011 eV (−0.2%), and in DD-RSH-CAM by −0.051 eV (−0.8%). The conduction-band bottom is set by our DFT code's gap, so depths below it from VASP's cells would change by as much against VASP's own.", "DD-RSH-CAM's share of exact exchange comes from the electronic permittivity in r²SCAN, and wasn't made self-consistent. Fitted to the screening in the random-phase approximation on r²SCAN's bands, its inverse range is 1.42 Å⁻¹.", "The search can still miss a lower structure. In 91 settled defects of a random sample, twelve further random starting structures at each charge that they held lowered the least energy at some Fermi level by over 0.1 eV in 11, in r²SCAN's first supercell. The median of those falls was 0.4 eV (17% of the gap), and the largest 1.9 eV. Counting unstable charges too, 27 of 424 states fell by over 0.1 eV. This record's values include no such further random structures.", "To scale any error here, 0.1 eV is 1.9% of this crystal's gap in HSE06. The tests and other runs of ours that the methods' notes cite mostly used earlier builds of the programs."], "on r²SCAN": ["Aligned by the mean electrostatic potential, HSE06's valence-band top lies 0.62 eV below r²SCAN's, and its conduction-band bottom 0.05 eV above r²SCAN's, whose gap is 4.67 eV with the supercell's settings. Unless it is said below, a deep level stays put while those edges move, so its depth changes by that edge's shift.", "With r²SCAN, VASP also relaxed the states that are stable or nearly so in a larger supercell, of 128 atoms whose images lie 11.9 Å apart, and corrected them likewise. That changed their energies by +0.04 eV at +2, +0.04 eV at +1, +0.04 eV at 0, +0.03 eV at −1 and 0.00 eV at −2. The results include those changes, while the structures and the relaxation that follows a capture are the first cell's. Any other charge takes the change of the nearest one that was repeated. Counting from the valence-band top, the first cell alone gave (+2/+1) at 2.96 eV; (+1/0) at 3.54 eV; (0/−1) at 4.81 eV.", "At a charge of +2, it has 4 N at 1.93 to 1.96 Å, where Al had 4 N at 1.91 Å. At a charge of +1, with one unpaired electron and 89% of the atoms' spin on one Nb, it has 4 N at 1.98 to 2.08 Å, where Al had 4 N at 1.91 Å. At a charge of 0, with two unpaired electrons and 83% of the atoms' spin on one Nb, it has 4 N at 2.07 to 2.24 Å, where Al had 4 N at 1.91 Å, and lies 0.3 Å off the site. At a charge of −1, with one unpaired electron and 81% of the atoms' spin on one Nb, it has 4 N at 2.08 to 2.38 Å, where Al had 4 N at 1.91 Å, and lies 0.4 Å off the site. At a charge of −2, it has 4 N at 2.10 to 2.49 Å, where Al had 4 N at 1.91 Å, and lies 0.5 Å off the site.", "These energies put the crystal 84 meV per atom above its competing phases of other formulas, so it is taken as level with them, which narrows the chemical potentials' range or fixes them.", "At a charge of +1 the defect can capture a hole from the valence-band top, which frees 2.95 eV. The atoms then move, by 1.0 amu^½ Å in mass-weighted distance, and give 0.76 eV to phonons, so the emission peaks at 2.19 eV. Of that relaxation, 0.23 eV is the correction for the cell's size, mostly for the ions' polarisation beyond it. The motion and its forces are only those within the cell. By the forces that set off that motion, the phonons' mean energy is 88 meV, and so the Huang–Rhys factor is 8.7. That makes the band 0.61 eV wide at half its height in the cold, and 0.63 eV at 300 K. The two states' parabolas cross 1.6 eV up, which is the classical barrier to capture without light. Any error in HSE06's gap passes into these energies. Stiff modes rule the phonons' mean energy, so the Huang–Rhys factor is a lower bound. This isn't the light of a transition within Nb's own d or f shells, which wasn't calculated. The hole is taken from its band's edge, though by this method it first traps itself in this crystal, by 0.40 eV, which would lower the zero-phonon line by as much. In our tests of an earlier version of this method in GaN, emission peaks were 0.15 to 0.9 eV too low, or 4 to 26% of its gap.", "Where Nb has a partly filled d or f shell, its levels are less sure, since r²SCAN misplaces such a shell. That near the conduction-band bottom, and at so high a charge, (−1/−2) may not lie in the gap at all, given the error of the correction for the cell's size.", "With the Fermi level at the valence-band top, the formation energy is 25.89 eV at a charge of −4. By these runs that charge is never stable, and in a larger cell the defect may not keep it.", "N₂ is taken as no richer than at 1000 K and 1 bar, and all else is at 0 K. With the Fermi level less than 1.55 eV above the valence-band top its energy is below zero, so it would form until it had pushed the Fermi level back. No growth is in equilibrium with so unstable a crystal. ", "At a charge of −3, where it isn't stable, the last carriers may be the band's own, which only so small a cell holds near the defect. The size correction reaches 1.6 eV in the first supercell, so the energy at a charge of −3 is less sure. The level (−1/−2) lies inside r²SCAN's own conduction band, and would leave the gap if it moved with that edge to HSE06's. HSE06 often makes so wide a gap too narrow, by a few tenths of an eV or, in the widest, by over 2 eV, so levels may lie further from one edge or both than is given, and one just inside the true gap may be missed. The edges' error also passes into the formation energies of charged states, and of those with a shallow or localised carrier.", "The chemical potentials rest on energies at 0 K in r²SCAN, by our DFT code, of the elements, the host and any competing phases, each relaxed within its symmetry and searched for lower magnetic states in small cells. Those phases were picked from lists of known and predicted crystals by earlier calculations and learned potentials' estimates, so one may have been missed. Unmeasured cells that seem to be only the host with a little of the guest weren't counted.", "The formation energy depends only on the difference between the two chemical potentials, and other pairs may give the same.", "The potentials depend on a compound of which our lists have no measured structure. If it isn't really so stable, the defect would usually cost less."], "on HSE06": ["Our DFT code then relaxed the perfect cell and eight of the defect's structures in HSE06, on the same lattice. The perfect cell's atoms moved by up to 0.01 Å, which gained 0.01 eV, and the defect's structures were given the same moves beforehand. The valence-band top and the gap of 5.35 eV are HSE06's by our DFT code for the crystal's own cell, whose atoms were relaxed likewise, but on a k-mesh and with its symmetry kept. That hardly changed the gap.", "At each structure's end our DFT code searched for a lower electronic state, with the net spin free. The atoms were held in that search, so it can miss a state that is lower only once they have moved. For the states that count it found none more than 0.03 eV lower.", "With r²SCAN, VASP also relaxed the states that are stable or nearly so in a larger supercell, of 128 atoms whose images lie 11.9 Å apart, and corrected them likewise. That changed their energies by +0.04 eV at +2, +0.04 eV at +1, +0.04 eV at 0, +0.03 eV at −1 and 0.00 eV at −2. HSE06 wasn't run in that cell, and its energies at those charges are given the same changes. Any other charge takes the change of the nearest one that was repeated.", "As the Fermi level rises through the gap, the defect's charge goes from +2 to +1, then 0, then −1, then −2. (+2/+1) lies 2.83 eV above the valence-band top and 2.52 eV below the conduction-band bottom. (+1/0) lies 3.50 eV above the valence-band top and 1.85 eV below the conduction-band bottom. (0/−1) lies 4.74 eV above the valence-band top and 0.61 eV below the conduction-band bottom. (−1/−2) lies 5.30 eV above the valence-band top and 0.05 eV below the conduction-band bottom.", "Counting from the valence-band top, the study from r²SCAN's energies, in the same gap, has (+2/+1) at 2.95 eV; (+1/0) at 3.54 eV; (0/−1) at 4.80 eV; (−1/−2) at 5.34 eV.", "At a charge of +2, it has 4 N at 1.91 to 1.95 Å, where Al had 4 N at 1.91 Å. At a charge of +1, with one unpaired electron and 72% of the atoms' spin on one Nb, it has 4 N at 1.96 to 2.07 Å, where Al had 4 N at 1.91 Å. At a charge of 0, with two unpaired electrons and 67% of the atoms' spin on one Nb, it has 4 N at 2.06 to 2.22 Å, where Al had 4 N at 1.91 Å, and lies 0.3 Å off the site. At a charge of −1, with one unpaired electron and 62% of the atoms' spin on one Nb, it has 4 N at 2.06 to 2.39 Å, where Al had 4 N at 1.91 Å, and lies 0.5 Å off the site. At a charge of −2, it has 4 N at 2.09 to 2.50 Å, where Al had 4 N at 1.91 Å, and lies 0.6 Å off the site.", "The defect's own relaxation in HSE06 gained 0.01 eV at +2, 0.02 eV at +1, 0.02 eV at 0, 0.01 eV at −1, 0.02 eV at −2, 0.01 eV at −3 and 0.00 eV at −4.", "At a charge of +1 the defect can capture a hole from the valence-band top, which frees 2.83 eV. The atoms then move, by 1.0 amu^½ Å in mass-weighted distance, and give 0.77 eV to phonons, so the emission peaks at 2.06 eV. Of that relaxation, 0.25 eV is the correction for the cell's size, mostly for the ions' polarisation beyond it. The motion and its forces are only those within the cell. By the forces that set off that motion, the phonons' mean energy is 90 meV, and so the Huang–Rhys factor is 8.6. That makes the band 0.62 eV wide at half its height in the cold, and 0.64 eV at 300 K. The two states' parabolas cross 1.4 eV up, which is the classical barrier to capture without light. Any error in HSE06's gap passes into these energies. Stiff modes rule the phonons' mean energy, so the Huang–Rhys factor is a lower bound. This isn't the light of a transition within Nb's own d or f shells, which wasn't calculated. This hybrid's light, as it's calculated here, wasn't checked against measurement.", "Where Nb has a partly filled d or f shell, its levels are less sure, since its starting structures and spins come from semilocal functionals, and a hybrid too can misplace such a shell. That near the conduction-band bottom, and at so high a charge, (−1/−2) may not lie in the gap at all, given the error of the correction for the cell's size.", "HSE06 often makes so wide a gap too narrow, by a few tenths of an eV or, in the widest, by over 2 eV, so levels may lie further from one edge or both than is given, and one just inside the true gap may be missed."], "on DD-RSH-CAM": ["Our DFT code then relaxed the perfect cell and ten of the defect's structures in DD-RSH-CAM, on the same lattice. The perfect cell's atoms moved by up to 0.01 Å, which gained 0.01 eV, and the defect's structures were given the same moves beforehand. The valence-band top and the gap of 6.00 eV are DD-RSH-CAM's by our DFT code for the crystal's own cell, whose atoms were relaxed likewise, but on a k-mesh and with its symmetry kept. That hardly changed the gap. DD-RSH-CAM's share of exact exchange falls from 100% at short range to 22% at long range, which is the inverse of the crystal's electronic permittivity, and is half way between at 0.3 Å.", "At each structure's end our DFT code searched for a lower electronic state, with the net spin free. The atoms were held in that search, so it can miss a state that is lower only once they have moved. For the states that count it found none more than 0.03 eV lower.", "With r²SCAN, VASP also relaxed the states that are stable or nearly so in a larger supercell, of 128 atoms whose images lie 11.9 Å apart, and corrected them likewise. That changed their energies by +0.04 eV at +2, +0.04 eV at +1, +0.04 eV at 0, +0.03 eV at −1 and 0.00 eV at −2. DD-RSH-CAM wasn't run in that cell, and its energies at those charges are given the same changes. Any other charge takes the change of the nearest one that was repeated.", "As the Fermi level rises through the gap, the defect's charge goes from +2 to +1, then 0, then −1, then −2. (+2/+1) lies 3.27 eV above the valence-band top and 2.73 eV below the conduction-band bottom. (+1/0) lies 3.98 eV above the valence-band top and 2.03 eV below the conduction-band bottom. (0/−1) lies 5.40 eV above the valence-band top and 0.61 eV below the conduction-band bottom. (−1/−2) lies 5.92 eV above the valence-band top and 0.08 eV below the conduction-band bottom.", "Counting from the valence-band top, the study from r²SCAN's energies, in HSE06's gap of 5.3 eV, has (+2/+1) at 2.95 eV; (+1/0) at 3.54 eV; (0/−1) at 4.80 eV; (−1/−2) at 5.34 eV. That puts (+2/+1) 2.39 eV, (+1/0) 1.80 eV, (0/−1) 0.54 eV and (−1/−2) 0.00 eV below HSE06's conduction-band bottom.", "At a charge of +2, it has 4 N at 1.92 to 1.95 Å, where Al had 4 N at 1.91 Å. At a charge of +1, with one unpaired electron and 74% of the atoms' spin on one Nb, it has 4 N at 1.96 to 2.06 Å, where Al had 4 N at 1.91 Å. At a charge of 0, with two unpaired electrons and 70% of the atoms' spin on one Nb, it has 4 N at 2.07 to 2.21 Å, where Al had 4 N at 1.91 Å. At a charge of −1, with one unpaired electron and 66% of the atoms' spin on one Nb, it has 4 N at 2.07 to 2.39 Å, where Al had 4 N at 1.91 Å, and lies 0.5 Å off the site. At a charge of −2, it has 4 N at 2.10 to 2.52 Å, where Al had 4 N at 1.91 Å, and lies 0.6 Å off the site.", "The defect's own relaxation in DD-RSH-CAM gained 0.01 eV at +2, 0.02 eV at +1, 0.04 eV at 0, 0.01 eV at −1, 0.02 eV at −2, 0.01 eV at −3 and 0.01 eV at −4.", "At a charge of +1 the defect can capture a hole from the valence-band top, which frees 3.27 eV. The atoms then move, by 1.0 amu^½ Å in mass-weighted distance, and give 0.81 eV to phonons, so the emission peaks at 2.46 eV. Of that relaxation, 0.24 eV is the correction for the cell's size, mostly for the ions' polarisation beyond it. The motion and its forces are only those within the cell. By the forces that set off that motion, the phonons' mean energy is 91 meV, and so the Huang–Rhys factor is 8.9. That makes the band 0.64 eV wide at half its height in the cold, and 0.66 eV at 300 K. The two states' parabolas cross 1.9 eV up, which is the classical barrier to capture without light. Any error in DD-RSH-CAM's gap passes into these energies. Stiff modes rule the phonons' mean energy, so the Huang–Rhys factor is a lower bound. This isn't the light of a transition within Nb's own d or f shells, which wasn't calculated. This hybrid's light, as it's calculated here, wasn't checked against measurement.", "Where Nb has a partly filled d or f shell, its levels are less sure, since its starting structures and spins come from semilocal functionals, and a hybrid too can misplace such a shell. That near the conduction-band bottom, and at so high a charge, (−1/−2) may not lie in the gap at all, given the error of the correction for the cell's size."]}, "run_times": ["HSE06 single point, with a search for lower states, in our DFT code, 2 runs (64 atoms): 81 to 113 s each on 8 vCPUs (AMD EPYC, Intel Xeon).", "HSE06 relaxation, with a search for lower states, in our DFT code, 9 runs (64 atoms): 65 to 945 s each on 8 vCPUs (AMD EPYC, Intel Xeon).", "HSE06 band edges of the host in our DFT code (16 atoms): 15 s on 16 vCPUs (AMD EPYC).", "HSE06 relaxation of the host's own cell in our DFT code (16 atoms): 73 s on 8 vCPUs (Intel Xeon).", "HSE06 band edges of the host in our DFT code (16 atoms): 43 s on 8 vCPUs (AMD EPYC).", "DD-RSH-CAM single point, with a search for lower states, in our DFT code, 2 runs (64 atoms): 140 to 198 s each on 8 vCPUs (AMD EPYC, Intel Xeon).", "DD-RSH-CAM relaxation, with a search for lower states, in our DFT code, 11 runs (64 atoms): 95 to 1,962 s each on 8 vCPUs (AMD EPYC, Intel Xeon).", "DD-RSH-CAM band edges of the host in our DFT code (16 atoms): 23 s on 16 vCPUs (AMD EPYC).", "DD-RSH-CAM relaxation of the host's own cell in our DFT code (16 atoms): 127 s on 8 vCPUs (Intel Xeon).", "DD-RSH-CAM band edges of the host in our DFT code (16 atoms): 192 s on 8 vCPUs (Intel Xeon).", "HSE06 single point of a reference in our DFT code, 2 runs (1 atoms): 12 to 21 s each on 8 vCPUs (AMD EPYC).", "r²SCAN single point, with a search for lower states, in our DFT code, 6 runs (64 atoms): 20 to 106 s each on 8 vCPUs (AMD EPYC, Intel Xeon).", "r²SCAN single point of a reference in our DFT code, 2 runs (1 atoms): 3 to 9 s each on 8 vCPUs (AMD EPYC, Intel Xeon).", "G₀W₀ of the host in our DFT code (16 atoms): 19 s on 16 vCPUs (AMD EPYC).", "G₀W₀ of a doped supercell in our DFT code, 2 runs (64 atoms): 32 to 35 s each on 16 vCPUs (AMD EPYC)."]}